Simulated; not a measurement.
{"formula": "Np2H2SeS", "space_group": "P-3m1", "property": "refractive index and optical absorption", "method": {"name": "r²SCAN by independent particles, moved to HSE06's gap, without excitons, local fields, phonons or spin–orbit coupling", "program": "dft", "known_error": "In our test on PbTe, whose gap spin–orbit coupling nearly closes, this method falsely made it a solar cell of 28% efficiency."}, "notes": ["Spin–orbit coupling, which is left out, splits a partly filled f shell, and may change the gap and this spectrum markedly.", "The onsets share the error of HSE06's gap. We have no test on such magnets, and in our tests on four magnetic dioxides of actinides HSE06 missed the measured gap by 0.3 eV on average.", "The remaining notes are on the crystal's structure and ground state.", "A partly filled 5f shell has several states in r²SCAN, and a calculation can end in one that is up to 0.1 eV per atom above the lowest, with another gap and another ranking of the magnetic orders.", "The ground state's moments on neptunium are the spins alone, without the orbital moments that spin–orbit coupling brings. The real moments on neptunium, and their order, may be quite different, or they may vanish.", "r²SCAN puts the filled 5f levels of neptunium too high and the empty ones too low, so the real gap may be much wider than r²SCAN's.", "The ground state's two gaps alone don't show whether spin–orbit coupling has inverted the bands.", "With spin–orbit coupling a gap in r²SCAN is usually too narrow, unless the bands are inverted, so it needn't be nearer the real one than the gap without.", "r²SCAN can choose the wrong magnetic order, or give one to a crystal that really has none."], "caution": "Some of these results are doubtful; see the notes after them.", "structure": {"cell": {"a": 3.946, "c": 7.704}, "sites": [["Np", "2d", "1/3", "2/3", 0.2616], ["H", "2d", "1/3", "2/3", 0.739], ["Se", "1a", 0, 0, 0], ["S", "1b", 0, 0, 0.5]], "relaxed_in": "r²SCAN", "starting_structure": "a calculated one from the Alexandria database"}, "values": {"refractive_index_at_long_wavelengths": 2.91, "electronic_permittivity": 8.48, "refractive_index_at_589_nm": 2.78, "refractive_index_at_589_nm_by_polarisation": {"across c": 2.38, "along c": 3.45}, "birefringence_at_long_wavelengths": 0.027, "birefringence_at_589_nm": 1.065, "abbe_number": null, "onset_of_direct_absorption_at_1_per_μm_eV": 1.38, "onset_above_band_gap_eV": 0.02, "onset_of_direct_absorption_at_10_per_μm_eV": 1.91, "direct_absorption_at_589_nm_per_μm": 16, "efficiency_of_an_ideal_solar_cell_0.5_μm_thick_by_direct_absorption_percent": 32.7}, "ground_state": {"method": "r²SCAN", "program": "dft", "energy_above_hull_meV_per_atom": 0, "magnetic_order": "antiferromagnetic"}, "notes_on_the_results": {"notes": ["Spin–orbit coupling takes much of r²SCAN's gap, so this spectrum, which lacks it, may be far from the real one.", "Every transition is moved up by 0.97 eV, which makes the least direct gap 1.36 eV, as in HSE06. That is also its band gap.", "The transition across r²SCAN's least direct gap is weak: its Kane energy 2|p|²/m is 0.24 eV, as a mean over polarisations (0.37 across c and 0.00 along c). That is summed over the 2 transitions within about 0.03 eV of the lowest. The first transition at that point whose mean Kane energy is 1 eV or more lies 2.29 eV higher.", "The polarisations' onsets lie close together: their spread, from where one reaches 1 per μm to where all do, is 0.04 eV.", "Up to 8 eV, the mean ε₂, smoothed by 0.1 eV, has peaks of 4.5 at 2.0 eV, 4.3 at 3.1 eV, 8.7 at 6.0 eV and 12 at 7.6 eV.", "Light of 589 nm lies above the direct gap, so the index there is the real part of a complex one, which we haven't tested and which can change fast with the wavelength. The mean index doesn't rise from 656 nm to 486, where it is 3.48 and 2.88, so it has no Abbe number.", "Sunlight (AM1.5G) offers 34.3 mA/cm² above the band gap of 1.36 eV, of which a film 500 nm thick on a mirror, with no reflection at its front, absorbs 33.4. With only the radiative loss of a perfect absorber with that gap, a film's efficiency would be 32.7%. That is as uncertain as the absorption near the edge.", "The shift exceeds the gap that it corrects, so the strength of the absorption near the edge is uncertain. Where that absorption is strong, the index is uncertain too, even at long wavelengths. In a magnet one shift for all transitions is crude, and those within an ion's own shell, which colour many such crystals, are missing. With Np, spin–orbit coupling could lower the edge by anything from almost nothing to about 1.2 eV, and no value from this spectrum is corrected for that. If p, d or f levels of Np form a band edge, spin–orbit coupling mixes them, which can brighten a weak or forbidden transition, though not one that parity forbids. r²SCAN misplaces the f levels of Np, so the transitions from or to them are unreliable."]}, "run_times": {"this_property": ["HSE06 single point with band energies, 2 runs (12 atoms, 36 k-points, bands at 4 k-points, spin-polarised): 1.7 to 2.3 min each on 16 vCPUs (AMD EPYC).", "PBEsol+U single point, 2 runs (12 atoms, 16 k-points, spin-polarised): 4 s each on 4 vCPUs (AMD EPYC).", "PBEsol+U search for the lowest filling of the orbitals (12 atoms, 16 k-points, spin-polarised, light settings): 4 s on 4 vCPUs (AMD EPYC).", "r²SCAN single point with independent-particle optics, 2 runs (12 atoms, 225 k-points, spin-polarised): 24 s (1 k-point for the optics, 63 empty bands) and 6.4 min (91 empty bands, k·p interpolation between the k-points) on 4 vCPUs (AMD EPYC).", "Together these used 92 vCPU-minutes."]}}